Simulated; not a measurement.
{"step": "CH3N(C)CH2CH2NC* → CH3N(C)CH2CHNC* + H*", "face": "CoAl(110)", "about": "Part of a network of reactions for the thermal atomic layer deposition of CoAl on itself. The slab was cut from the crystal at rev-vdW-DF2's lattice (a = 2.839 Å), and is 6.2 Å thick, with its lowest 50% of atoms held and Al and Co outermost. It's the face that NiAl and RhAl have lowest in rev-vdW-DF2, and its surface energy is 5% above that of CoAl's own lowest, (210), at the middle of the film's range of chemical potentials. In rev-vdW-DF2's tests of this slab with Cl, CO and an adatom, a finer k-mesh than the energies' moved an energy of adsorption by up to 0.02 eV (0.8%), a wider cell (where the site was the same) by 0.006 eV (0.3%), and more held layers by 0.04 eV (1.9%), where the percentages are of those energies' mean size. The clean slab has no moment in rev-vdW-DF2, but r²SCAN+rVV10 has a magnetic state that is 41 meV an atom lower, which isn't used.", "method": "Plane-wave PAW DFT in our DFT code. rev-vdW-DF2 made the structures and vibrations, from starts that learned potentials proposed, and r²SCAN+rVV10, optB88-vdW and RPBE are single points on those structures. optB88-vdW is close kin to rev-vdW-DF2, so their agreement shows little, and RPBE has no dispersion, so it binds large fragments too weakly. A star marks what is adsorbed. Each fragment is alone in its cell on a clean face, where a film that grows is crowded and rough. Energies are electronic, with no zero-point energy unless they say so. The slab is Al32Co32, with its lowest 32 atoms held, in a cell of 0.91 nm² by 25 Å, with a dipole correction. Its k-mesh is 2×2 shifted for structures and 3×3 shifted for energies, which are extrapolated from a Gaussian smearing of 0.2 eV. Each energy had a search for lower electronic states. rev-vdW-DF2's also tested for a magnet, and the other methods have spin only where it found one. Wavenumbers are with the slab held still, so by the reduced mass the stretch of a bond to one of its atoms is too low, by up to about half where that atom is much the lighter. Reactants and products are each at their lowest found, and apart, from runs that aren't among those timed here. Atoms count as bonded within 1.22 times the sum of their covalent radii plus 0.1 Å, and hollows of different stacking aren't told apart.", "search": "The learned potential PET-MAD began 18 scans and 40 guesses with the bonds half made, and refined the lowest, which it also tried at 24 other places. Another learned potential climbed from 32 copies of the lowest tops. DFT tried 4 of the lowest paths, and a lower one may exist. Moves between sites and conformers are taken to be faster than the step. One calculator jumped between all these structures, which is the likely cause of any warning on its trajectory's energy.", "known_errors": ["Against 15 barriers of small molecules on Ru, Rh, Ir and NiAl, derived from measurements (three are those of functionals that match molecular beams, one of them RPBE), the mean absolute error was 0.41 eV (46% of the mean size) in rev-vdW-DF2, 0.50 (55%) in r²SCAN+rVV10, 0.35 (39%) in optB88-vdW and 0.16 (18%) in RPBE. On average rev-vdW-DF2 put the 7 from the gas 0.56 eV (77%) too low, the 5 splittings on the surface 0.29 eV (31%) too low and the 3 recombinations 0.28 eV (22%) too high. In rev-vdW-DF2, 29 differences between them of over 0.2 eV (0.87 on average) were 58% off, and 86% had the right sign. So rev-vdW-DF2 missed our pass mark (0.2 eV and 25%, with differences under 50% off and 85% right in sign). RPBE met it. Trends between faces are barely tested. No measured case had a halogen, a precursor or a large ligand, or was on Mo or a silicide.", "A random 162 steps were searched again on PET-MAD alone, about three times as hard and from another seed. In rev-vdW-DF2 its top was over 0.1 eV lower (about 14% of a typical barrier) in 24, and that much higher in 11. Only 10 of the lower ones were converged saddles that lead to the products, and those were at most 0.5 eV lower.", "As a test of the program alone, VASP made r²SCAN+rVV10 single points on the same structures for 1099 steps of smaller fragments without spin. Its barriers differed from our DFT code's by a mean 0.004 eV (0.6% of their mean size), and by at most 0.03."], "outcome": "The top is a saddle that was converged on DFT's forces, with a negative curvature along its mode. DFT relaxations from its two sides gave the structures before and after it. Those could stop at 0.05 eV/Å, so either may be a shelf and no true minimum.", "top_above_the_reactants_eV": {"rev-vdW-DF2": 1.34, "r²SCAN+rVV10": 1.43, "optB88-vdW": 1.41, "RPBE": 1.56, "range": "0.22 eV, 15% of their mean size (0.09 eV without RPBE)"}, "reaction_energy_eV": {"rev-vdW-DF2": 0.01, "r²SCAN+rVV10": 0.01, "optB88-vdW": 0.11, "RPBE": 0.21, "range": "0.20 eV, of values near zero (0.10 eV without RPBE)", "signs": "too near zero to tell"}, "rates": {"about": "By transition-state theory, at kT/h over the highest in free energy of the top and the two sides, with no tunnelling, diffusion or count of equivalent paths. Where two fragments meet, a constant is per site, and is to be multiplied by both coverages. The adsorbate's atoms vibrate harmonically on a rigid slab, with imaginary modes and those under 50 cm⁻¹ raised to that, which understates the entropy of what is loosely bound.", "°C": [200, 300, 400], "forward": {"rev-vdW-DF2_zero_point_change_to_the_top_eV": -0.25, "rev-vdW-DF2_prefactor_over_the_top_at_300_°C_per_s": "6.6e+12", "log10_rate_constant_per_s": {"rev-vdW-DF2": [1.1, 3.2, 4.8], "r²SCAN+rVV10": [0.1, 2.4, 4.1], "optB88-vdW": [0.3, 2.6, 4.2], "RPBE": [-1.3, 1.3, 3.1], "range": [2.4, 1.9, 1.7], "range_without_RPBE": [1.0, 0.8, 0.7]}}, "backward": {"rev-vdW-DF2_zero_point_change_to_the_top_eV": -0.06, "rev-vdW-DF2_prefactor_over_the_top_at_300_°C_per_s": "2.0e+13", "log10_rate_constant_per_s": {"rev-vdW-DF2": [-0.3, 2.2, 3.9], "r²SCAN+rVV10": [-1.2, 1.4, 3.2], "optB88-vdW": [0.0, 2.4, 4.0], "RPBE": [-0.4, 2.0, 3.7], "range": [1.2, 1.0, 0.8], "range_without_RPBE": [1.2, 1.0, 0.8]}}}, "in_rev-vdW-DF2": {"apart": {"CH3N(C)CH2CH2NC*": "C to 1 Co; C to 1 Al and 2 Co", "CH3N(C)CH2CHNC*": "C to 1 Al and 2 Co (×2)", "H*": "H to 2 Co"}, "along_the_path": {"before": {"eV_against_the_top_on_the_structures_mesh": -1.34, "parting_C3–H4_Å": 1.1, "bonded": "C to 1 Co; C to 1 Al and 2 Co"}, "top": {"eV_against_the_top_on_the_structures_mesh": 0.0, "parting_C3–H4_Å": 1.72, "bonded": "C to 1 Al and 1 Co; H to 1 Co; C to 2 Al and 2 Co"}, "after": {"eV_against_the_top_on_the_structures_mesh": -0.56, "parting_C3–H4_Å": 3.45, "bonded": "C to 1 Al and 1 Co; H to 2 Co; C to 1 Al and 2 Co"}}, "at_the_top": {"bonds_to_the_slab_Å": {"C1–Co(s)": [1.78], "C1–Al(s)": [2.3], "H4–Co(s)": [1.8], "C10–Co(s)": [1.84, 1.86], "C10–Al(s)": [2.38, 2.51]}, "own_bonds_Å": {"C1–N2": 1.23, "N2–C3": 1.35, "C3–C6": 1.5, "C6–N9": 1.47, "N9–C10": 1.34, "N9–C11": 1.46}, "bader_charge_e": -1.38, "bader_charges_e": {"C1": 0.26, "N2": -1.41, "C3": 0.43, "C6": 0.34, "N9": -1.11, "C10": -0.2, "C11": 0.32}, "work_function_eV": {"clean": 5.0, "with_it": 3.73}, "d_band_centre_of_the_bonded_atoms_when_clean_eV": -0.72, "largest_move_of_a_slab_atom_Å": 0.21, "wavenumbers_cm-1": "918i 59 91 99 140 154 231 252 279 288 351 387 406 452 494 528 622 708 804 840 881 950 957 1066 1091 1137 1155 1220 1262 1334 1367 1400 1426 1435 1475 1790 2889 2914 2941 2976 3009 3041", "structure_Å": "C1 0.00 0.00 1.49; N2 -0.49 0.71 2.36; C3 -1.32 1.73 2.68; H4 -1.77 2.27 1.12; H5 -0.85 2.62 3.11; C6 -2.69 1.41 3.23; H7 -2.62 1.11 4.29; H8 -3.29 2.33 3.19; N9 -3.38 0.32 2.53; C10 -3.51 0.32 1.20; C11 -4.05 -0.67 3.37; H12 -4.80 -0.18 4.02; H13 -3.31 -1.18 4.01; H14 -4.55 -1.40 2.72; Al(s) -0.30 1.53 -0.21; Co(s) 0.52 -0.78 -0.03; Co(s) -2.82 1.47 -0.10; Al(s) -5.31 1.59 -0.01; Al(s) -1.92 -0.87 -0.11; Co(s) -4.34 -0.67 -0.11"}}, "run_times": ["a search for a fragment's poses with the learned potential PET-MAD (78 atoms): 558 s on 16 vCPUs (Intel Xeon).", "a search for a step's saddles with the learned potential PET-MAD (78 atoms): 580 s on 16 vCPUs (AMD EPYC).", "rev-vdW-DF2 search for a saddle and its ends in our DFT code, with the learned potential PET-MAD choosing the steps, 2 runs (78 atoms): 578 to 668 s each on 16 vCPUs (AMD EPYC).", "rev-vdW-DF2 relaxation of a slab in our DFT code (64 atoms): 17 s on 16 vCPUs (AMD EPYC).", "rev-vdW-DF2 single point on a slab in our DFT code, with a search for lower electronic states, 3 runs (64 to 78 atoms): 11 to 390 s each on 16 vCPUs (AMD EPYC).", "r²SCAN+rVV10 single point on a slab in our DFT code, with a search for lower electronic states, 2 runs (64 to 78 atoms): 66 to 80 s each on 16 vCPUs (AMD EPYC).", "optB88-vdW single point on a slab in our DFT code, with a search for lower electronic states, 2 runs (64 to 78 atoms): 23 to 67 s each on 16 vCPUs (AMD EPYC, Intel Xeon).", "RPBE single point on a slab in our DFT code, with a search for lower electronic states, 2 runs (64 to 78 atoms): 18 to 23 s each on 16 vCPUs (AMD EPYC).", "searches for saddles and their ends with a learned potential, and not DFT (78 atoms): 25 s on one shared H100.", "rev-vdW-DF2 force constants of an adsorbate by finite differences in our DFT code, 3 runs (78 atoms): 279 to 1,287 s each on 16 vCPUs (AMD EPYC, Intel Xeon)."]}